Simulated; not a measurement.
{"formula": "Pd9PtAu2", "space_group": "P4/mmm", "property": "magnetic ordering temperature, exchange couplings and magnons", "method": {"name": "r²SCAN linear response, with a classical Monte Carlo", "program": "The DFT code and UppASD 6.0.2"}, "notes": ["The spins are turned slightly, with all the electrons free to relax, and the energy is mapped on E = −Σ J e·e over pairs of unit vectors, so a positive J favours parallel spins.", "The Curie–Weiss temperature is much rougher than an ordering temperature, and can have the wrong sign where couplings compete.", "A coupling's neighbours are the number of such pairs that an atom of its first site has, on average.", "An element's sites are numbered as they come in the structure.", "The values leave out spin–orbit coupling.", "The remaining notes are on the crystal's structure and ground state.", "The magnetic orders were compared without spin–orbit coupling, which is strong on Pt, and can change which is lowest."], "caution": "Some of these results are doubtful; see the notes after them.", "values": {"curie_temperature_K": 211, "mean_field_temperature_K": 333, "curie_weiss_temperature_K": 288, "model_keeps_the_order": true, "magnon_bandwidth_meV": 681, "spin_wave_stiffness_meV_Å2": 463, "exchange_stiffness_pJ_per_m": 3.0, "mean_spins_with_what_they_induce_μB": {"Pd1": 0.3, "Pd3": 0.39, "Pd4": 0.36, "Pt": 0.48}, "chief_couplings": [{"pair": "Pd1–Pd4", "distance_Å": 2.76, "neighbours": 8, "J_meV": 4.5}, {"pair": "Pd4–Pt", "distance_Å": 2.76, "neighbours": 2, "J_meV": 12.2}, {"pair": "Pd1–Pt", "distance_Å": 2.79, "neighbours": 4, "J_meV": 6.7}, {"pair": "Pd4–Pd4", "distance_Å": 2.79, "neighbours": 4, "J_meV": 5.3}, {"pair": "Pd4–Pd4", "distance_Å": 3.86, "neighbours": 1, "J_meV": 2.2}, {"pair": "Pd4–Pd4", "distance_Å": 5.52, "neighbours": 2, "J_meV": 2.8}, {"pair": "Pd4–Pd4", "distance_Å": 5.52, "neighbours": 2, "J_meV": 1.8}, {"pair": "Pd3–Pd4", "distance_Å": 2.81, "neighbours": 4, "J_meV": 5.8}, {"pair": "Pd3–Pd3", "distance_Å": 5.61, "neighbours": 4, "J_meV": 1.4}, {"pair": "Pt–Pt", "distance_Å": 3.95, "neighbours": 4, "J_meV": 3.9}]}, "structure": {"cell": {"a": 3.948, "c": 11.845}, "sites": [["Pd", "1a", 0, 0, 0], ["Pd", "2e", 0, 0.5, 0.5], ["Pd", "2g", 0, 0, 0.3317], ["Pd", "4i", 0, 0.5, 0.1629], ["Pt", "1c", 0.5, 0.5, 0], ["Au", "2h", 0.5, 0.5, 0.3316]], "relaxed_in": "r²SCAN", "starting_structure": "a calculated one from the Alexandria database"}, "ground_state": {"method": "r²SCAN", "program": "dft", "energy_above_hull_meV_per_atom": 6, "magnetic_order": "ferromagnetic"}, "notes_on_the_results": {"notes": ["In this calculation it is a metal. The moment on Pd2 (0.20 μB) counts as induced, and not as a spin. Induced moments are by Hirshfeld's partitioning.", "All of one atom's couplings add up to: Pd1 +62.1, Pd3 +35.9, Pd4 +80.3, Pt +126 meV. The model fades them out between 12 and 24 Å, and each sum is of the faded ones, though the chief couplings are given whole.", "In the model this order is stable against every small turn, so no spiral, canting or other order lies lower.", "Near its ordering temperature its more weakly coupled spins have lost most of their order, which loosens the ties among the rest. So that temperature is from a second Monte Carlo, on a larger sample that is shaped for the stiffness left there. It is only an estimate, and may be the temperature at which the order spreads across one of that sample's layers. Moments this small change their size as they turn, which the model leaves out, so the temperatures may be wrong by a factor of two or more.", "The magnons are from linear spin-wave theory without anisotropy. Their stiffness is the geometric mean of three principal values that run from 320 to 560 meV Å². The higher magnons would be broadened by the electrons' spin flips. The model holds these small moments at a fixed size, so its magnons may be far off.", "The response is on a k-mesh of 486 points, with a smearing of 0.1 eV.", "A metal's distant couplings converge slowly. In our test on 142 metals of up to 16 atoms, by the force theorem, a k-mesh 1.5 times as fine, with the couplings faded out by 36 Å, changed the mean-field temperature by a median 1%. It changed those stiffnesses and magnon speeds that we would give as values by a median 3%, and one in ten by over 14%, and it reversed the order's stability against small turns in 9 of the metals.", "The remaining notes are on the crystal's structure and ground state.", "DFT often gives a metal weak moments that the real one lacks, so this one's may not be real."]}, "run_times": {"this_property": ["r²SCAN single point (12 atoms, 100 k-points, spin-polarised, light settings): 14 s on 4 vCPUs (AMD EPYC).", "r²SCAN single point with exchange couplings (12 atoms, 486 k-points, spin-polarised): 6.7 min on 16 vCPUs (Intel Xeon).", "UppASD, classical Heisenberg Monte Carlo temperature scan with the model's ground state and spin waves (8 spins and 10,012 couplings per cell, supercells of some thousands of spins): 13 min on 4 vCPUs (AMD EPYC).", "UppASD, classical Heisenberg Monte Carlo temperature scan on a larger sample (a supercell of some tens of thousands of spins): 31 min on 16 vCPUs (AMD EPYC).", "Together these used 11 vCPU-hours."]}}